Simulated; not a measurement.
{"formula": "TaMnPt2", "space_group": "P4/mmm", "property": "optical response and colour of a metal", "method": {"name": "r²SCAN", "program": "dft", "known_error": "In our tests on 21 metals, its reflectance near 633 nm missed the measured one by 4 percentage points in the median, but by 19 to 28 in copper, TiN and AuAl₂, and in an earlier test by 38 in VN."}, "notes": ["The spectrum is that of independent particles, without local fields or spin–orbit coupling. The free electrons' damping isn't calculated, but taken as 0.1 eV. The transitions between bands are smeared by 0.1 eV, and their lifetimes, which would smooth peaks and dips, are left out.", "A reflectance is a flat surface's at normal incidence, and the colour is that of its mirror reflection in daylight. They and ε are means over polarisations. The film is free-standing and has that mean ε, and the sunlight is AM1.5G. The sphere is far smaller than the wavelength, and a value for a range is a mean over photon energy. The dip is the lowest clear local minimum from 390 to 750 nm, and its place is only rough.", "These are the figures of the magnetic order that is given, and can change much with that order. The plasma energy and colour can be far off if the moments are false.", "The lowest plasmon is taken as the first energy at which ε₁ rises through zero with an ε₂ under 2, or under 5 if that zero is sharp. The strongest peak of energy loss can lie far higher. Over 8 eV ε₁ often grazes zero, so the plasmon can be many eV wide, and another zero could have counted. Its energy hasn't been tested against measurement.", "The remaining notes are on the crystal's structure and ground state.", "The magnetic orders were compared without spin–orbit coupling, which is strong on Ta, and can change which is lowest.", "r²SCAN can give a metal moments that are too large, or that the real one lacks, and can choose the wrong order."], "caution": "The crystal's structure or ground state is in some doubt; see the notes after the results.", "values": {"unscreened_plasma_energy_of_free_electrons_eV": 4.23, "least_unscreened_plasma_energy_over_polarisations_eV": 4.01, "polarisation_of_plasmon_and_onset": "along c", "lowest_plasmon_eV": 14.1, "interband_onset_eV": null, "reflectance_percent": {"450 nm": 57, "550 nm": 56, "633 nm": 59, "650 nm": 59}, "permittivity_at_633_nm": {"ε1": 7.1, "ε2": 33}, "dip_in_reflectance": {"wavelength_nm": 410, "reflectance_percent": 53}, "interband_ε2": {"0.5 eV": 16, "0.75 eV": 17, "1 eV": 19, "1.25 eV": 24, "1.5 eV": 35, "2 eV": 31, "3 eV": 22, "5 eV": 9.5}, "colour_CIELAB": {"L*": 80, "a*": 1, "b*": 0, "C*": 1}, "sunlight_absorbed_by_an_opaque_piece_percent": 43, "daylight_through_a_10_nm_film_percent": 14, "width_of_hyperbolic_range_eV": 0.0, "absorption_of_a_small_sphere_in_water_um2_per_um3": {"400 to 700 nm": 9.1, "700 to 1350 nm": 2.8}, "mean_interband_ε2_from_800_to_2500_nm": 22}, "structure": {"cell": {"a": 3.895, "c": 3.969}, "sites": [["Ta", "1a", 0, 0, 0], ["Mn", "1c", 0.5, 0.5, 0], ["Pt", "2e", 0, 0.5, 0.5]], "relaxed_in": "r²SCAN", "starting_structure": "a calculated one from the Alexandria database"}, "ground_state": {"method": "r²SCAN", "program": "dft", "energy_above_hull_meV_per_atom": 103, "magnetic_order": "ferrimagnetic"}, "notes_on_the_results": {"notes": ["The free electrons' plasma energy is 4.23 eV (4.0 across c and 4.6 along c). The plasmon is given for light polarised along c, where the crystal conducts best. That polarisation's ε₁ first rises through zero at 0.84 eV, but with an ε₂ of 13 that is too damped to count as a plasmon. The lowest zero that is sharp, or has little loss, is the plasmon at 14.10 eV.", "Up to 8 eV, the mean ε₂ of the transitions between bands has a local peak of 38 at 1.7 eV. For light polarised along c, the ε₂ of the transitions between bands is already over 1 at 0.3 eV, the lowest energy that is looked at, so no onset is given. A clear window, in which it stays under 1 just above the plasmon, is looked for only where the plasmon lies under 5 eV.", "At 633 nm, depending on the polarisation, it reflects 62% across c and 52% along c, a contrast of 10 points.", "The absorption of a small sphere of it in water has no strong, clear peak between 0.5 and 5 eV, but rises to 55 μm² per μm³ by 5 eV. The sphere's plasmon needs ε₁ near −3.5 and a small ε₂.", "From 4.38 eV to 5.02 eV, ε₁ is negative for one polarisation and positive for another, and that is the widest of several such stretches. But to count as hyperbolic it has to be larger in size than ε₂ in both, and no such range is 0.05 eV wide. Within that stretch it comes nearest at 4.80 eV, where ε is −6.4 + 9.2i across c and 1.1 + 12i along c.", "The remaining notes are on the crystal's structure and ground state.", "Another structure of this formula, one from Alexandria in space group I4/mmm, lies 66 meV per atom below the crystal."]}, "run_times": {"this_property": ["r²SCAN single point with independent-particle optics (4 atoms, 3,528 k-points, 1,764-point k-mesh for the optics, 75 bands, k·p interpolation between the k-points, spin-polarised): 2.8 min on 4 vCPUs (Intel Xeon)."]}}